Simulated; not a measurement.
{"formula": "La3Ru2Sn2", "space_group": "Immm", "property": "plasma frequency and Fermi velocity", "method": {"name": "r²SCAN", "program": "The DFT code and BoltzTraP2 26.3.1", "known_error": "In our tests on 28 metals, its plasma frequencies missed the measured ones by 13% in the median and were mostly too high, most of all in the magnets Fe and FeSn, at 1.7 and 2.6 times the measured."}, "notes": ["BoltzTraP2 interpolated the bands from 484 irreducible k-points. The sums over the Fermi surface are at 300 K, without spin–orbit coupling. The plasma frequency is Drude's, unscreened. All electrons are taken to have one mean free path λ, which isn't calculated. Correlations that make electrons heavier are left out."], "values": {"plasma_frequency_eV": 2.21, "rms_fermi_velocity_1e5_m_per_s": 2.72, "resistivity_times_mean_free_path_1e-16_ohm_m2": 29.9, "lowest_plasma_frequency_eV": 1.77, "highest_plasma_frequency_eV": 2.54, "resistivity_times_mean_free_path_along_best_axis_1e-16_ohm_m2": 24.0, "resistivity_times_mean_free_path_along_worst_axis_1e-16_ohm_m2": 42.7}, "structure": {"cell": {"a": 4.512, "b": 4.715, "c": 18.314}, "sites": [["La", "2a", 0, 0, 0], ["La", "4j", 0.5, 0, 0.3278], ["Ru", "4i", 0, 0, 0.437], ["Sn", "4j", 0.5, 0, 0.1378]], "relaxed_in": "r²SCAN", "starting_structure": "a calculated one from the Alexandria database"}, "ground_state": {"method": "r²SCAN", "program": "dft", "energy_above_hull_meV_per_atom": 91, "magnetic_order": "none"}, "notes_on_the_results": {"notes": ["The plasma frequency is 2.54 eV along a, 2.25 along b and 1.77 along c, with a root mean square of 2.21. On their own k-mesh, these sums have 0.71 states per eV and atom at the Fermi level.", "The resistivity times λ is 24.0 × 10⁻¹⁶ Ω m² along a, 28.4 along b and 42.7 along c, with a harmonic mean of 29.9."]}, "run_times": {"this_property": ["r²SCAN single point with band energies (7 atoms, 243 k-points, bands at 73 k-points): 22 s on 4 vCPUs (Intel Xeon).", "r²SCAN single point with band energies, 4 runs (7 atoms, 243 k-points): from 9 s (bands at 192 k-points) to 15 s (bands at 320 k-points) on 16 vCPUs (AMD EPYC), summing to 53 s.", "BoltzTraP2, band interpolation and Boltzmann transport, 3 runs (7 atoms, 6 bands): from 4 s (73 irreducible k-points) to 4 s (484 irreducible k-points) on 4 vCPUs (AMD EPYC), summing to 12 s.", "Together these used 16 vCPU-minutes."]}}